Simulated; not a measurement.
{"formula": "TaOBr2", "space_group": "C2/m", "property": "band gap", "method": {"name": "HSE06, without phonons or spin–orbit coupling, but for the values that name the coupling", "program": "dft", "known_error": "We have no test on such crystals, and in our tests on other compounds of early transition metals HSE06 was usually wider than the measured gap, mostly an edge of absorption, by 0.4 to 1.0 eV."}, "notes": ["The change that spin–orbit coupling makes to the gap is from HSE06 made self-consistent with it.", "Coordinates of k are in the reciprocal axes of the conventional cell."], "caution": "The crystal's structure or ground state is in some doubt; see the notes after the results.", "structure": {"cell": {"a": 14.044, "b": 3.837, "c": 6.953, "beta": 105.26}, "sites": [["Ta", "4i", -0.0003, 0, 0.2128], ["O", "4i", 0.499, 0, 0.2234], ["Br", "4i", 0.1315, 0, 0.5688], ["Br", "4i", 0.1556, 0, 0.0843]], "relaxed_in": "r²SCAN+rVV10", "starting_structure": "a calculated one from the Open Quantum Materials Database"}, "values": {"band_gap_eV": 1.78, "gap_type": "indirect", "valence_top_at": "zone-boundary point k = (1, 0, 0)", "conduction_bottom_at": "zone-boundary point k = (1, 0, −0.5)", "least_direct_gap_eV": 1.99, "least_direct_gap_at": "zone-boundary point k = (1, 0, −0.5)", "band_gap_with_spin_orbit_eV": 1.76, "least_direct_gap_with_spin_orbit_eV": 1.97}, "ground_state": {"method": "r²SCAN+rVV10", "program": "dft", "energy_above_hull_meV_per_atom": 0, "band_gap_eV": 1.13, "band_gap_with_spin_orbit_eV": 1.11, "magnetic_order": "none"}, "notes_on_the_results": {"notes": ["The remaining notes are on the crystal's structure and ground state.", "Learned potentials relaxed some other structures of this formula and put them higher, and DFT didn't calculate them, so one may still be lower."]}, "run_times": {"this_property": ["HSE06 single point with band energies, 2 runs (8 atoms): 8 s (30 k-points, bands at 2 k-points) and 14 s (96 k-points, bands at 4 k-points) on 16 vCPUs (AMD EPYC).", "HSE06+SOC single point with band energies (8 atoms, 30 k-points, bands at 2 k-points): 35 s on 16 vCPUs (AMD EPYC).", "Together these used 15 vCPU-minutes."]}}